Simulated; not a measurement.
{"series": "Ru on C's site in different crystals", "what_changes": "the host, in order of its band gap", "about": "These values are gathered from the members' own records, and the series may have further members that aren't given here. A pair of members is compared in the methods that have both. The methods disagree on it if two put it in opposite orders, each by more than any stated margin, and it's otherwise too close to tell if one is within that margin. Signs are counted likewise. A percentage is null where the mean size is within the margin. Agreement between methods doesn't show that they're right.", "quantities": [{"quantity": "the donor level, at which it stops being positive, in eV below the conduction-band bottom", "methods_and_checks": ["Each member is one guest atom in a supercell at one k-point, corrected for the cell's size, and usually by a larger cell in r²SCAN, which in narrow gaps has four. With VASP its structures were searched for in PBEsol and relaxed in r²SCAN, with rVV10 where that is named. The hybrids HSE06 and DD-RSH-CAM, in our DFT code, start mainly from those and from each other's, and r²SCAN's levels are set against HSE06's band edges, so the three aren't independent. Spin–orbit coupling is left out. Where an element has several sites, members may be on different ones. A value that isn't settled is left out, and the members' own records have further doubts. On 104 measured levels r²SCAN was 14% of the gap off on average, which passed our mark. It missed on 3d metals on a site and in Ge. On 105 measured levels HSE06 was 13% of the gap off on average, which passed our mark. It missed on 3d metals on a site, on interstitials and in Ge. On 98 measured levels DD-RSH-CAM was 16% of the gap off on average, which passed our mark. It missed on 3d metals on a site, on interstitials, in Ge, on single acceptors, on interstitial hydrogen and on 3d metals. The tests of the method as it's run here weren't blind: the calculation, and our rules for which values count, were refined after results on those cases had been seen, though nothing was fitted to them. In earlier blind tests against measurement, all three passed our mark on hydrogen and missed it on single donors, and r²SCAN passed it on 3d metals and missed it on single acceptors. A level in the gap is never negative, so the tally of signs says nothing here."], "members": [{"member": "SiC (F-43m)", "note": "It is (+2/0) in r²SCAN.", "r²SCAN": 1.47, "HSE06": 1.35, "DD-RSH-CAM": 1.49}, {"member": "SiC (P6_3mc)", "r²SCAN": 2.19, "HSE06": 2.19, "DD-RSH-CAM": 2.26}, {"member": "C (Fd-3m)", "r²SCAN": 4.95, "HSE06": 5.16, "DD-RSH-CAM": 5.28}, {"member": "Si2CN4 (Aea2)", "r²SCAN": 3.68, "HSE06": 3.81, "DD-RSH-CAM": 4.84}], "agreement": {"margin": 0.05, "all methods": {"on_each_member's_sign": {"agree": 4, "disagree": 0}, "on_each_pair's_order": {"agree": 6, "disagree": 0}}, "HSE06 against r²SCAN": {"on_each_member's_sign": {"agree": 4, "disagree": 0}, "on_each_pair's_order": {"agree": 6, "disagree": 0}, "mean_difference": 0.055, "mean_absolute_difference_as_percent_of_the_mean_size": 3.7, "mean_absolute_difference_in_changes_between_members_as_percent_of_their_mean_size": 9.4}, "DD-RSH-CAM against r²SCAN": {"on_each_member's_sign": {"agree": 4, "disagree": 0}, "on_each_pair's_order": {"agree": 6, "disagree": 0}, "mean_difference": 0.395, "mean_absolute_difference_as_percent_of_the_mean_size": 12.9, "mean_absolute_difference_in_changes_between_members_as_percent_of_their_mean_size": 30.8}}}, {"quantity": "the acceptor level, at which it turns negative, in eV above the valence-band top", "methods_and_checks": ["Each member is one guest atom in a supercell at one k-point, corrected for the cell's size, and usually by a larger cell in r²SCAN, which in narrow gaps has four. With VASP its structures were searched for in PBEsol and relaxed in r²SCAN, with rVV10 where that is named. The hybrids HSE06 and DD-RSH-CAM, in our DFT code, start mainly from those and from each other's, and r²SCAN's levels are set against HSE06's band edges, so the three aren't independent. Spin–orbit coupling is left out. Where an element has several sites, members may be on different ones. A value that isn't settled is left out, and the members' own records have further doubts. On 104 measured levels r²SCAN was 14% of the gap off on average, which passed our mark. It missed on 3d metals on a site and in Ge. On 105 measured levels HSE06 was 13% of the gap off on average, which passed our mark. It missed on 3d metals on a site, on interstitials and in Ge. On 98 measured levels DD-RSH-CAM was 16% of the gap off on average, which passed our mark. It missed on 3d metals on a site, on interstitials, in Ge, on single acceptors, on interstitial hydrogen and on 3d metals. The tests of the method as it's run here weren't blind: the calculation, and our rules for which values count, were refined after results on those cases had been seen, though nothing was fitted to them. In earlier blind tests against measurement, all three passed our mark on hydrogen and missed it on single donors, and r²SCAN passed it on 3d metals and missed it on single acceptors. A level in the gap is never negative, so the tally of signs says nothing here."], "members": [{"member": "SiC (F-43m)", "note": "None was found in HSE06 and DD-RSH-CAM. None is counted, though there may be one, in r²SCAN."}, {"member": "SiC (P6_3mc)", "r²SCAN": 2.95, "HSE06": 2.83, "DD-RSH-CAM": 3.02}, {"member": "C (Fd-3m)", "r²SCAN": 4.97, "HSE06": 4.92, "DD-RSH-CAM": 5.1}, {"member": "Si2CN4 (Aea2)", "r²SCAN": 2.71, "HSE06": 2.83, "DD-RSH-CAM": 4.15}], "agreement": {"margin": 0.05, "all methods": {"on_each_member's_sign": {"agree": 3, "disagree": 0}, "on_each_pair's_order": {"agree": 2, "disagree": 1}}, "HSE06 against r²SCAN": {"on_each_member's_sign": {"agree": 3, "disagree": 0}, "on_each_pair's_order": {"agree": 2, "disagree": 0, "too_close_to_tell": 1}, "mean_difference": -0.0167, "mean_absolute_difference_as_percent_of_the_mean_size": 2.7, "mean_absolute_difference_in_changes_between_members_as_percent_of_their_mean_size": 10.6}, "DD-RSH-CAM against r²SCAN": {"on_each_member's_sign": {"agree": 3, "disagree": 0}, "on_each_pair's_order": {"agree": 2, "disagree": 1}, "mean_difference": 0.547, "mean_absolute_difference_as_percent_of_the_mean_size": 15.4, "mean_absolute_difference_in_changes_between_members_as_percent_of_their_mean_size": 60.6}}}, {"quantity": "formation energy from the elements at 0 K, with the Fermi level in mid-gap, in eV", "methods_and_checks": ["The guest comes from its element at 0 K, and any atom that it replaces returns to its own, so no compound limits their chemical potentials. The Fermi level is in the middle of HSE06's gap, and each method has its own lowest charge there. The elements have r²SCAN's structures and magnetic orders in each method, but for weak moments and moves worth under 0.05 eV, and any change that r²SCAN found in a larger supercell is added in each. Unless it's noted otherwise, the r²SCAN and rev-vdW-DF2 values are VASP's, shifted by our DFT code's difference from it on single points in r²SCAN. The HSE06 value comes from the same code and supercells as its levels, with no dispersion forces. The rev-vdW-DF2 value comes from single points in VASP on r²SCAN's structures and spins, at each charge within 0.5 eV of the lowest in r²SCAN. HSE06's and rev-vdW-DF2's formation energies haven't been checked against measurements."], "members": [{"member": "SiC (F-43m)", "note": "HSE06's value rests on elemental Ru, and a hybrid is poorly suited to a metal with partly filled d bands.", "r²SCAN": 5.07, "HSE06": 4.78, "rev-vdW-DF2": 4.99}, {"member": "SiC (P6_3mc)", "note": "HSE06's value rests on elemental Ru, and a hybrid is poorly suited to a metal with partly filled d bands.", "r²SCAN": 5.18, "HSE06": 4.88, "rev-vdW-DF2": 5.12}, {"member": "C (Fd-3m)", "note": "HSE06's value rests on elemental Ru, and a hybrid is poorly suited to a metal with partly filled d bands. The shift of VASP's values is 0.36 eV downwards.", "r²SCAN": 9.09, "HSE06": 8.73, "rev-vdW-DF2": 9.25}, {"member": "Si2CN4 (Aea2)", "note": "HSE06's value rests on elemental Ru, and a hybrid is poorly suited to a metal with partly filled d bands.", "r²SCAN": 4.93, "HSE06": 4.97, "rev-vdW-DF2": 4.84}], "agreement": {"margin": 0.1, "all methods": {"on_each_member's_sign": {"agree": 4, "disagree": 0}, "on_each_pair's_order": {"agree": 3, "disagree": 1, "too_close_to_tell": 2}}, "HSE06 against r²SCAN": {"on_each_member's_sign": {"agree": 4, "disagree": 0}, "on_each_pair's_order": {"agree": 3, "disagree": 1, "too_close_to_tell": 2}, "mean_difference": -0.227, "mean_absolute_difference_as_percent_of_the_mean_size": 4.1, "mean_absolute_difference_in_changes_between_members_as_percent_of_their_mean_size": 9.6}, "rev-vdW-DF2 against r²SCAN": {"on_each_member's_sign": {"agree": 4, "disagree": 0}, "on_each_pair's_order": {"agree": 6, "disagree": 0}, "mean_difference": -0.0175, "mean_absolute_difference_as_percent_of_the_mean_size": 1.6, "mean_absolute_difference_in_changes_between_members_as_percent_of_their_mean_size": 6.1}}}]}